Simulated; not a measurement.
{"formula": "Sr2NiRh3Sb4", "space_group": "P-4m2", "property": "relaxed structure and formation energy", "method": {"name": "r²SCAN", "program": "dft", "known_error": "On compounds other than oxides and halides in our tests, it missed measured formation enthalpies by 0.06 eV per atom and volumes by 1.6% on average. Its competing phases and elements may have used any of our builds. Put on one zero, their energies agreed within 0.13 meV per atom in nine of ten, but about one magnetic run in fifty ended in another state."}, "notes": ["A learned potential took the relaxation's first steps, and DFT finished it. No distortion of lower symmetry was looked for, except any that an order of spins or orbitals brings, so the crystal may be unstable against one.", "The values with spin–orbit coupling rest on a further run, with no atom moved. All the others leave it out.", "The hull is built from a list of measured and predicted phases of these elements, in the same method. Most of those were relaxed by a learned potential and then loosely by DFT, which in a few left the potential's cell as it was.", "In our tests the cohesive energies of 22 transition metals missed by 0.4 eV per atom on average, and a compound carries its elements' errors in proportion.", "The states at the Fermi level are averaged over about 0.1 eV.", "A label such as Rh1 counts that element's sites, in the structure's order.", "Our list of phases has no other structure of this formula, so none was compared."], "structure": {"cell": {"a": 4.599, "c": 10.366}, "sites": [["Sr", "2g", 0, 0.5, 0.2452], ["Ni", "1a", 0, 0, 0], ["Rh", "1b", 0.5, 0.5, 0], ["Rh", "2g", 0, 0.5, 0.6231], ["Sb", "1c", 0.5, 0.5, 0.5], ["Sb", "1d", 0, 0, 0.5], ["Sb", "2g", 0, 0.5, 0.8789]], "relaxed_in": "r²SCAN", "before_relaxation": {"source": "a calculated one from the Alexandria database", "space_group": "P-4m2", "cell": {"a": 4.608, "c": 10.562}, "sites": [["Sr", "2g", 0, 0.5, 0.2452], ["Ni", "1a", 0, 0, 0], ["Rh", "1b", 0.5, 0.5, 0], ["Rh", "2g", 0, 0.5, 0.6262], ["Sb", "1c", 0.5, 0.5, 0.5], ["Sb", "1d", 0, 0, 0.5], ["Sb", "2g", 0, 0.5, 0.8784]]}}, "values": {"formation_energy_eV_per_atom": -0.713, "energy_above_hull_meV_per_atom": 23, "cohesive_energy_eV_per_atom": 4.19, "band_gap_eV": 0.0, "states_at_fermi_level_per_eV_per_atom": 0.55, "unenhanced_sommerfeld_coefficient_mJ_per_K2_per_mol_of_atoms": 1.3, "density_g_per_cm3": 7.8, "volume_Å3_per_atom": 21.92, "magnetic_order": "none", "formation_energy_with_spin_orbit_eV_per_atom": -0.708, "band_gap_with_spin_orbit_eV": 0.0, "states_at_fermi_level_with_spin_orbit_per_eV_per_atom": 0.55, "dimensions_of_bonding": 3, "is_polar": false, "nearest_neighbours_Å": {"Ni–Sb": 2.62, "Rh–Sb": 2.62, "Sr–Ni": 3.43}, "neighbours": {"Sr": "2 Ni at 3.43 Å, 6 Rh (2 at 3.43 and 4 at 3.53 Å) and 8 Sb at 3.50 Å [1 more Sb at 3.80 Å]", "Ni": "4 Sb at 2.62 Å, 4 Rh at 3.25 Å and 4 Sr at 3.43 Å", "Rh1": "4 Sb at 2.62 Å, 4 Ni at 3.25 Å and 4 Sr at 3.43 Å", "Rh2": "5 Sb (4 at 2.63 and 1 at 2.65 Å) and 4 Sr at 3.53 Å", "Sb1 and Sb2": "4 Rh at 2.63 Å, 4 Sb at 3.25 Å and 4 Sr at 3.50 Å", "Sb3": "2 Ni at 2.62 Å, 3 Rh (2 at 2.62 and 1 at 2.65 Å) and 4 Sr at 3.50 Å [1 more Sr at 3.80 Å]"}, "lowest_mixture_of_other_formulas": [{"formula": "SrRh2Sb2", "space_group": "P4/nmm", "share_of_atoms": 0.5, "formation_energy_eV_per_atom": -0.785, "structure_is_from": "OQMD"}, {"formula": "SrNiRhSb2", "space_group": "P4/nmm", "share_of_atoms": 0.5, "formation_energy_eV_per_atom": -0.687, "structure_is_from": "OQMD"}], "energy_above_that_mixture_meV_per_atom": 23}, "notes_on_the_results": {"notes": ["The formation energy is relative to fcc Sr (ferromagnetic in r²SCAN, unlike the real metal; the moments lower that metal by about 8 meV per Sr atom), ferromagnetic fcc Ni, fcc Rh and rhombohedral Sb.", "No lower state came from starting with parallel or opposed spins."]}, "run_times": {"relaxation_and_ground_state": ["The learned potential PET-OMat, first guess at the structure, which DFT may not use (10 atoms): 7 s on 4 vCPUs (AMD EPYC).", "r²SCAN single point, 8 runs: from 11 s (10 atoms, 144 k-points, light settings) to 56 s (20 atoms, 72 k-points, spin-polarised, light settings) on 4 vCPUs (AMD EPYC), summing to 3.8 min.", "r²SCAN single point (20 atoms, 72 k-points, spin-polarised, light settings): 23 s on 16 vCPUs (AMD EPYC).", "r²SCAN relaxation, 2 runs (10 atoms, 5 steps): 14 s (192 k-points) and 18 s (384 k-points) on 16 vCPUs (AMD EPYC).", "r²SCAN single point with band energies (10 atoms, 196 k-points, bands at 121 k-points): 21 s on 16 vCPUs (AMD EPYC).", "r²SCAN single point with density of states (10 atoms, 147 k-points, 1,176-point k-mesh for the density of states): 14 s on 16 vCPUs (AMD EPYC).", "r²SCAN+SOC single point with density of states (10 atoms, 147 k-points, 1,176-point k-mesh for the density of states): 51 s on 16 vCPUs (AMD EPYC).", "Together these used 53 vCPU-minutes."]}}